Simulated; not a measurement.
{"formula": "Ba5Nb4O15", "space_group": "P-3m1", "property": "core-level binding energy in X-ray photoemission", "of": {"line": "Nb 3d5/2"}, "method": {"name": "HSE06 without the valence electrons' spin–orbit coupling, with a core electron taken out of one atom in a supercell of 72 atoms, and the valence electrons relaxed (ΔSCF)", "program": "dft", "known_error": "In our tests without moments, this calculation in HSE06 put 15 measured lines of elements past Ti too low by 0.4 to 2.8 eV, so only differences between one element's crystals should be set against measurements."}, "notes": ["The hole leaves the supercell charged. The DFT code adds 0.43 eV for its periodic images, with the electrons' permittivity of 4.3 to 4.8 that it gives in r²SCAN.", "Counted from the valence band's top, an energy tells as much of that top as of the atom's charge, and a spectrum that is counted from the Fermi level would lie higher.", "The sites of Nb are numbered as the structure lists them, and a value without a site is the mean over its atoms.", "The energies are the calculation's own, with no measured line to set their scale. In the supercell, the DFT code's search for a lower state of the electrons was off. Satellites, vibrations and surfaces are left out.", "The remaining notes are on the crystal's structure and ground state.", "In a wide-gap oxide of Ti, V, Nb, Ta, Mo or W, the gap in r²SCAN is typically 0 to 15% below the measured edge of absorption, by our tests."], "values": {"binding_energy_from_the_valence_band_top_eV": 202.81, "binding_energy_from_the_valence_band_top_by_site_eV": {"Nb1": 202.46, "Nb2": 203.17}, "counted_from": "the valence band's top"}, "structure": {"cell": {"a": 5.812, "c": 11.82}, "sites": [["Ba", "1a", 0, 0, 0], ["Ba", "2d", "1/3", "2/3", 0.2084], ["Ba", "2d", "1/3", "2/3", 0.5708], ["Nb", "2c", 0, 0, 0.3169], ["Nb", "2d", "1/3", "2/3", 0.8949], ["O", "3e", 0.5, 0, 0], ["O", "6i", 0.1634, 0.8366, 0.387], ["O", "6i", 0.1697, 0.8303, 0.8082]], "relaxed_in": "r²SCAN", "starting_structure": "a measured one from the Crystallography Open Database"}, "ground_state": {"method": "r²SCAN", "program": "dft", "energy_above_hull_meV_per_atom": 0, "magnetic_order": "none"}, "notes_on_the_results": {"notes": ["The same calculation in plain r²SCAN gives a mean of 204.56 eV. Part of that difference is the core's own, and alike in all of the element's crystals."]}, "run_times": {"this_property": ["HSE06 single point (24 atoms, 24 k-points): 30 s on 16 vCPUs (AMD EPYC).", "r²SCAN DFPT permittivity and Born charges with their ground state (24 atoms, 36 k-points, 36-point k-mesh for the density and further k-points of its own for the field's response): 17 s on 16 vCPUs (AMD EPYC).", "pydefect, image-charge correction: 2 s on 4 vCPUs (AMD EPYC).", "HSE06 ΔSCF core-level binding energy from a ground state and a spin-polarised core-hole run, 2 runs (72 atoms, 2×2×2 k-mesh): 15 min each on 32 vCPUs (AMD EPYC).", "r²SCAN single point (24 atoms, 24 k-points): 10 s on 4 vCPUs (AMD EPYC).", "r²SCAN ΔSCF core-level binding energy from a ground state and a spin-polarised core-hole run, 2 runs (72 atoms, 2×2×2 k-mesh): 50 to 58 s each on 16 vCPUs (AMD EPYC).", "Together these used 17 vCPU-hours."]}}